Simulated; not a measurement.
{"formula": "Ga2O3", "space_group": "C2/m", "property": "point defect", "of": {"defect": "interstitial Ag"}, "method": {"name": "HSE06 supercell at one k-point, with the atoms relaxed from where r²SCAN left them after a search in PBEsol, and corrected for its size, with r²SCAN's changes of energy in a larger supercell of 160 atoms", "program": "VASP 6.6.1, with our DFT code for the band gap and the permittivities, and pydefect 0.10.1 for the correction", "known_error": "Twelve levels of V to Ni in five semiconductors, none an oxide or halide, lay 0.2 eV too near the valence band on average and up to 0.75; those tests had no larger supercell, no relaxation in the hybrid and no 4d or 5d guest. This method failed a later check on impurities of many sorts, though it would have passed without the cases in Ge. It missed 11 of 52 measured levels, and we allowed at most a fifth. With each missed one put at a band edge, it was off by 17% of the gap on average, and a guess of mid-gap by 24%. That leaves out 54 more, which it hadn't settled or hadn't been run for. Of the 33 in hosts other than Ge it missed 2, and was off by 9%, against that guess's 24%."}, "notes": ["Charges from +3 to −1 were calculated, in a supercell of 80 atoms whose images lie 9.5 Å apart. There, at one mean-value k-point, away from Γ, VASP relaxed 38 defect structures with PBEsol, and then, with r²SCAN, the best at each charge that the defect held. A relaxation stops, often at its first step in the second functional, once it is predicted to gain under 4 meV more in the first or 8 meV in the second, and that gain is counted. One that runs out of steps may have up to 50 meV left. The size correction (after Kumagai and Oba) uses a static permittivity of 10.0 to 12.4 by axis.", "Each charge's spin was chosen at a k-point that splits degenerate levels, and in PBEsol unless another came close there, so a higher one may be the true one. Only its likeliest places were calculated, so a lower one may have been missed. Only the nearest neighbours are listed, so longer bonds may be left out.", "The remaining notes are on the crystal's structure and ground state.", "The gap in r²SCAN is typically 20 to 30% too narrow, by our tests."], "caution": "Some of these results are doubtful; see the notes after them.", "structure": {"cell": {"a": 12.255, "b": 3.039, "c": 5.808, "beta": 103.81}, "sites": [["Ga", "4i", 0.0905, 0, 0.2948], ["Ga", "4i", 0.3413, 0, 0.1855], ["O", "4i", 0.1642, 0, 0.6092], ["O", "4i", 0.1733, 0, 0.0635], ["O", "4i", 0.4963, 0, 0.7562]], "relaxed_in": "r²SCAN", "starting_structure": "a measured one from the Crystallography Open Database"}, "values": {"host_band_gap_eV": 4.21, "stable_charges": [3, 2, 1, 0], "transition_levels": [{"charges": "+3/+2", "above_valence_band_eV": 0.45, "below_conduction_band_eV": 3.75}, {"charges": "+2/+1", "above_valence_band_eV": 0.94, "below_conduction_band_eV": 3.26}, {"charges": "+1/0", "above_valence_band_eV": 4.18, "below_conduction_band_eV": 0.03, "kind": "shallow donor"}], "capture_of_a_carrier": {"charge_before": 2, "captures": "electron", "zero_phonon_line_eV": 3.26, "relaxation_energy_eV": 0.87, "mean_phonon_energy_meV": null, "huang_rhys_factor": null, "classical_barrier_to_nonradiative_capture_eV": null, "emission_peak_if_radiative_eV": 2.4, "emission_width_at_300_K_eV": 0.62}}, "ground_state": {"method": "r²SCAN", "program": "our DFT code", "energy_above_hull_meV_per_atom": 0, "magnetic_order": "none"}, "notes_on_the_results": {"notes": ["VASP then relaxed the perfect cell and five of the defect's structures in HSE06, on the same lattice. The perfect cell's atoms moved by up to 0.01 Å, which gained 0.03 eV, and the defect's structures were given the same moves beforehand. The valence-band top is the perfect cell's highest level, moved by r²SCAN's step from its k-point to the true top. The gap of 4.21 eV is HSE06's by our DFT code on r²SCAN's structure, plus the 0.03 eV by which relaxing widened it at the cell's k-point.", "With r²SCAN, VASP also relaxed the states that are stable or nearly so in a larger supercell, of 160 atoms whose images lie 12.2 Å apart, and corrected them likewise. That changed their energies by +0.18 eV at +3, +0.15 eV at +2 and +0.03 eV at +1. HSE06 wasn't run in that cell, and its energies at those charges are given the same changes. A still larger cell might move a level by up to as much again, either way.", "As the Fermi level rises through the gap, the defect's charge goes from +3 to +2, then +1, then 0. (+3/+2) lies 0.45 eV above the valence-band top and 3.75 eV below the conduction-band bottom. (+2/+1) lies 0.94 eV above the valence-band top and 3.26 eV below the conduction-band bottom. (+1/0) is shallow: no deeper state of its electron was found, and a hydrogen-like model with a calculated band mass of 0.26 free-electron masses binds it by roughly 0.03 eV. No negative state was found to be stable in the gap (though the crossing (+1/−1) lies only 0.47 eV inside the conduction band).", "Counting from the valence-band top, the study from r²SCAN's energies, in HSE06's gap of 4.18 eV on r²SCAN's structure, has (+3/+2) at 0.49 eV; (+2/+1) at 1.16 eV; (+1/0) shallow, about 0.03 eV from the conduction-band bottom by a hydrogen-like model.", "At a charge of +1, it has 3 O at 2.03 to 2.27 Å. At a charge of +2, with one unpaired electron and 45% of the atoms' spin on one Ag, it has 2 O at 1.96 Å. At a charge of +3, it has 6 O at 1.99 to 2.36 Å, and 2 Ga atoms have moved 1.6 Å away from it.", "The defect's own relaxation in HSE06 gained 0.11 eV at +3, 0.04 eV at +2, 0.03 eV at +1, 0.15 eV at 0 and 0.03 eV at −1.", "At a charge of +2 the defect can capture an electron from the conduction-band bottom, which frees 3.26 eV. The atoms then rearrange, by 22.9 amu^½ Å in mass-weighted distance, and give 0.87 eV to phonons, so the emission peaks at 2.40 eV. Of that relaxation, 0.33 eV is the correction for the cell's size, mostly for the ions' polarisation beyond it. The motion and its forces are only those within the cell. An atom moves by 1.5 Å or more, so that distance is too long if a like site lies nearer. By the forces that set off that motion, the phonons' mean energy is 70 meV, and so the Huang–Rhys factor is 12. That makes the band 0.58 eV wide at half its height in the cold, and 0.62 eV at 300 K. The two states' parabolas cross 1.7 eV up, which is the classical barrier to capture without light. Any error in HSE06's gap passes into these energies. One pair of parabolas doesn't describe so long a move, so the phonons' energy, the Huang–Rhys factor and the barrier can't be trusted. This isn't the light of a transition within Ag's own d or f shells, which wasn't calculated. In our one test, HSE06 put the emission of C in GaN 0.6 eV too low.", "Where Ag has a partly filled d or f shell, its levels are less sure, since its starting structures and spins come from semilocal functionals, and a hybrid too can misplace such a shell. No search was made for a distortion that traps its electron on the host's atoms, and one so light is taken to stay free.", "A shallow level's depth isn't the hybrid's own, since the model takes its mass and permittivity from the study in r²SCAN. In the study in r²SCAN, the last hole at a charge of +3 is bound hardly more deeply, if at all, than one that traps itself in the perfect crystal, which gains 0.67 eV with its self-interaction avoided. So it may belong or pass to the host, and that charge may not be stable. HSE06 often makes so wide a gap too narrow, by a few tenths of an eV or, in the widest, by over 2 eV, so levels may lie further from one edge or both than is given, and one just inside the true gap may be missed.", "The functionals r²SCAN, HSE06 and DD-RSH-CAM agree that this defect can turn positive (a donor level), and that it is stable at a charge of +3, +2, +1 and 0. A level counts here however deep it is, and needn't dope the crystal. Further charges may be stable in DD-RSH-CAM. Of the levels that can be compared, (+3/+2) differs most: r²SCAN, HSE06 and DD-RSH-CAM put it 12%, 11% and 22% of the way up their gaps, and differ by 11% of the gap. These results aren't independent: each hybrid starts from r²SCAN's structures and spins and tries no other charge, and r²SCAN takes HSE06's band edges.", "Across a series of dopants between the atoms in this crystal, r²SCAN, HSE06 and DD-RSH-CAM mostly agree on the trend of the levels that all three give as values. Among 9 dopants, 30 pairs of those levels have the same charges and lie at least 5% of the gap apart in some functional, and all three put 28 of these pairs in the same order. That leaves out any level that one of them doesn't settle, on which they may agree less. On whether a dopant can turn positive, negative, both or neither anywhere in the gap, they agree for 9 of the 9 whose stable charges all three give."]}, "run_times": {"this_property": ["Our DFT code, r²SCAN single point (10 atoms, 96 k-points): 14 s on 4 vCPUs (Intel Xeon).", "Our DFT code, HSE06 single point with band energies (10 atoms, 72 k-points, bands at 5 k-points): 32 s on 16 vCPUs (Intel Xeon).", "Our DFT code, r²SCAN single point with band energies (10 atoms, 200 k-points, bands at 4 k-points): 5 s on 4 vCPUs (Intel Xeon).", "Our DFT code, r²SCAN DFPT Γ-point phonons, permittivity and Born charges with their ground state (10 atoms, 96 k-points, further k-points of its own for the field's response): 20 s on 16 vCPUs (Intel Xeon).", "pydefect, finite-size charge corrections, 47 runs: 2 to 3 s each on 4 vCPUs, summing to 97 s.", "Its runs, timed or not, include those on the perfect crystal, and the semilocal search for the defect's structures."]}}